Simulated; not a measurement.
{"formula": "Nb2V3B6", "space_group": "Cmmm", "property": "Bader charges", "method": {"name": "r²SCAN, with Bader's analysis of the density", "program": "our DFT code", "known_error": "In our tests on over 100 crystals, our DFT code's and VASP's mean charges of an element differed by 0.01 e in the median, and by about 0.3 e at most, in perchlorates, where our DFT code's match a calculation with all the electrons."}, "notes": ["Sites are numbered by element in the order of the structure's list, and are given only where an element's atoms differ by 0.05 e or more.", "A Bader charge is not an oxidation state: in a salt it's usually smaller, and in an alloy it also counts how the atoms share the space.", "Our own script averages the atoms' charges, and gives any maximum of the density on a bond between two like atoms of a non-metal or metalloid to those atoms.", "Electrons between the atoms, as in an electride, count as an atom's unless the density has a maximum there."], "structure": {"cell": {"a": 3.042, "b": 21.964, "c": 3.157}, "sites": [["Nb", "4i", 0, 0.3827, 0], ["V", "2a", 0, 0, 0], ["V", "4j", 0, 0.1972, 0.5], ["B", "4i", 0, 0.2727, 0], ["B", "4j", 0, 0.0809, 0.5], ["B", "4j", 0, 0.461, 0.5]], "relaxed_in": "r²SCAN", "starting_structure": "a calculated one from the Open Quantum Materials Database"}, "values": {"mean_charges_e": {"Nb": 1.09, "V": 1.13, "B": -0.93}, "charges_of_unlike_sites_e": {"V1": 1.31, "V2": 1.04, "B1": -1.07, "B2": -1.0, "B3": -0.72}, "mean_basin_volumes_Å3": {"Nb": 12.4, "V": 9.1, "B": 8.9}}, "ground_state": {"method": "r²SCAN", "program": "our DFT code", "energy_above_hull_meV_per_atom": 67, "magnetic_order": "none"}, "run_times": {"this_property": ["Our DFT code, r²SCAN single point with Bader charges (11 atoms, 960 k-points): 53 s on 4 vCPUs (Intel Xeon)."]}}